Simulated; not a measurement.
{"formula": "C17H15ClCuN2O2", "space_group": "P-1", "property": "orbital make-up of the electronic states", "method": {"name": "r²SCAN+rVV10, with Löwdin's projections of the states", "program": "our DFT code", "known_error": "In our tests on 61 crystals, our DFT code and VASP agreed within 0.05 eV on a centre and 1 point on a share nine times in ten, but another choice of orbitals often changes a share by 10 to 60% of itself, and typically moves a centre by 0.1 eV, or by 0.3 for an early metal's d and 0.7 for a metal's p."}, "notes": ["Our DFT code projects the states on free atoms' orbitals, made orthogonal by Löwdin's method, and our own script averages over energy, so counts and shares are approximate.", "A shell's centre is the mean energy of the middle 80% of its filled states, over all its element's atoms, and its marks are the means around their 10% and 90% points. Its count includes its share of the bonds, so a formally empty shell has one too.", "What a shell has below the lowest energy that is counted, as in the 2s bands of N, O and F, is left out, so its count can be short.", "Energies are from the valence-band top, and states are counted down to −12 eV. A shell may have gaps between its marks, so its centre is a mean and needn't be a level. Weight in a distant band can pull a mark far out, and the centre too.", "The shares of the highest filled and the lowest empty state are means over any states that are degenerate with them. Those within 0.3 eV can differ, since a flatter band nearby can outweigh that state.", "The rest of the states lies in shells that aren't named, such as most elements' outer s, or in no orbital, as between the atoms. Most metals' empty p shells aren't projected on, so their neighbours' counts and shares take in part of that weight.", "The remaining notes are on the crystal's structure and ground state.", "r²SCAN binds monovalent Cu in oxides too weakly against divalent Cu and the metal, by about 0.1 eV for each Cu atom in our test against measurement. So it makes Cu₂O unstable against CuO and Cu, though the real one is stable. r²SCAN binds monovalent Cu in halides too weakly against divalent Cu and the metal, by 0.3 to 0.5 eV for each Cu atom in our tests against measurement. So it makes the real CuCl, CuBr and CuI unstable, and halides with less Cu too stable.", "Without a U, the gap in r²SCAN+rVV10 of a compound with moments on an open d shell can be several times too narrow.", "r²SCAN+rVV10 can choose the wrong magnetic order, or give one to a crystal that really has none."], "caution": "The crystal's structure or ground state is in some doubt; see the notes after the results.", "structure": {"cell": {"a": 7.307, "b": 8.948, "c": 11.867, "alpha": 85.41, "beta": 72.03, "gamma": 84.59}, "sites": [["N", "2i", 0.169, 0.407, 0.2914], ["N", "2i", 0.2639, 0.5691, 0.0894], ["H", "2i", 0.0104, 0.0005, 0.3159], ["H", "2i", 0.035, 0.1261, 0.4941], ["H", "2i", 0.0559, 0.0223, 0.0952], ["H", "2i", 0.1399, 0.179, 0.9043], ["H", "2i", 0.1344, 0.3838, 0.4709], ["H", "2i", 0.2584, 0.4182, 0.7929], ["H", "2i", 0.2747, 0.6159, 0.6202], ["H", "2i", 0.3187, 0.9873, 0.7937], ["H", "2i", 0.359, 0.6765, 0.8018], ["H", "2i", 0.3563, 0.7645, 0.9978], ["H", "2i", 0.3914, 0.7873, 0.6064], ["H", "2i", 0.4568, 0.1186, 0.2473], ["H", "2i", 0.4648, 0.9693, 0.8911], ["H", "2i", 0.4802, 0.9284, 0.423], ["H", "2i", 0.4734, 0.3824, 0.4456], ["Cu", "2i", 0.2457, 0.6198, 0.2553], ["C", "2i", 0.0539, 0.1148, 0.3096], ["C", "2i", 0.0676, 0.1822, 0.4067], ["C", "2i", 0.0971, 0.1366, 0.091], ["C", "2i", 0.1005, 0.1954, 0.1987], ["C", "2i", 0.1246, 0.3294, 0.3949], ["C", "2i", 0.1458, 0.2206, 0.9864], ["C", "2i", 0.1575, 0.3423, 0.1949], ["C", "2i", 0.2047, 0.3695, 0.9808], ["C", "2i", 0.2095, 0.4296, 0.0857], ["C", "2i", 0.2612, 0.4611, 0.8755], ["C", "2i", 0.3154, 0.603, 0.8808], ["C", "2i", 0.3145, 0.6538, 0.9898], ["C", "2i", 0.3631, 0.7158, 0.4441], ["C", "2i", 0.389, 0.6836, 0.5645], ["C", "2i", 0.4209, 0.8503, 0.381], ["C", "2i", 0.4372, 0.8807, 0.2611], ["C", "2i", 0.4662, 0.9803, 0.7988], ["O", "2i", 0.2949, 0.6114, 0.4059], ["O", "2i", 0.3816, 0.7997, 0.1963], ["Cl", "2i", 0.0843, 0.2552, 0.6938]], "relaxed_in": "r²SCAN+rVV10", "starting_structure": "a measured one from the Crystallography Open Database"}, "values": {"filled_shells": {"N 2p": {"electrons_per_atom": 3.3, "centre_eV": -5.34, "lower_mark_eV": -8.8, "upper_mark_eV": -2.2}, "H 1s": {"electrons_per_atom": 0.6, "centre_eV": -6.05, "lower_mark_eV": -9.2, "upper_mark_eV": -4.1}, "Cu 3d": {"electrons_per_atom": 9.2, "centre_eV": -2.42, "lower_mark_eV": -4.7, "upper_mark_eV": -0.7}, "C 2p": {"electrons_per_atom": 2.6, "centre_eV": -5.56, "lower_mark_eV": -9.0, "upper_mark_eV": -2.1}, "O 2p": {"electrons_per_atom": 4.7, "centre_eV": -4.56, "lower_mark_eV": -8.4, "upper_mark_eV": -1.1}, "Cl 3p": {"electrons_per_atom": 5.7, "centre_eV": -1.3, "lower_mark_eV": -2.8, "upper_mark_eV": -0.6}}, "shares_within_0.3_eV_of_the_valence_band_top_percent": {"Cu 3d": 31, "Cl 3p": 27, "O 2p": 18, "C 2p": 17, "N 2p": 4, "H 1s": 1, "the rest": 3}, "shares_within_0.3_eV_of_the_conduction_band_bottom_percent": {"Cu 3d": 56, "O 2p": 17, "N 2p": 11, "C 2p": 8, "H 1s": 1, "the rest": 8}, "shares_of_the_highest_filled_state_percent": {"Cl 3p": 31, "Cu 3d": 30, "C 2p": 19, "O 2p": 16, "N 2p": 2, "H 1s": 1, "the rest": 2}, "shares_of_the_lowest_empty_state_percent": {"Cu 3d": 58, "O 2p": 17, "N 2p": 11, "C 2p": 6, "H 1s": 1, "the rest": 8}}, "ground_state": {"method": "r²SCAN+rVV10", "program": "our DFT code", "energy_above_hull_meV_per_atom": 193, "magnetic_order": "antiferromagnetic", "kind_of_order_is_decided_in_this_method": false}, "notes_on_the_results": {"notes": ["The remaining notes are on the crystal's structure and ground state.", "The magnetic order is undecided, since the lowest states are too close to rank with confidence."]}, "run_times": {"this_property": ["Our DFT code, r²SCAN+rVV10 single point with density of states (76 atoms, 36 k-points, 280-point k-mesh for the density of states, spin-polarised): 26 min on 16 vCPUs (Intel Xeon)."]}}